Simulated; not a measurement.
{"formula": "Y2Co15Al2", "space_group": "R-3m", "property": "orbital make-up of the electronic states", "method": {"name": "r²SCAN, with Löwdin's projections of the states", "program": "our DFT code", "known_error": "In our tests on 61 crystals, our DFT code and VASP agreed within 0.05 eV on a centre and 1 point on a share nine times in ten, but another choice of orbitals often changes a share by 10 to 60% of itself, and typically moves a centre by 0.1 eV, or by 0.3 for an early metal's d and 0.7 for a metal's p."}, "notes": ["Our DFT code projects the states on free atoms' orbitals, made orthogonal by Löwdin's method, and our own script averages over energy, so counts and shares are approximate.", "A shell's centre is the mean energy of the middle 80% of its filled states, over all its element's atoms, and its marks are the means around their 10% and 90% points. Its count includes its share of the bonds, so a formally empty shell has one too.", "Energies are from the Fermi level, and states are counted down to −12 eV, or −17 for Y 4d and Al 3p. A shell may have gaps between its marks, so its centre is a mean and needn't be a level. Weight in a distant band can pull a mark far out, and the centre too.", "Densities of states are of both spins, and are converged to about 5%, except beside narrow peaks and in dips. Those at the Fermi level are averaged over about 0.1 eV, so beside a steep edge they take in its tail.", "The rest of the states lies in shells that aren't named, such as most elements' outer s, or in no orbital, as between the atoms. Most metals' empty p shells aren't projected on, so their neighbours' counts and shares take in part of that weight.", "The d shell of Y is wide enough to take in part of the neighbours' states, so its weight in the filled states and at the Fermi level can be too high.", "The remaining notes are on the crystal's structure and ground state.", "r²SCAN puts the magnetic metals Cr, Fe and Co too low in energy beside many of their compounds, so one that has been made can seem unstable, most of all where that element is among its competing phases.", "r²SCAN can give a metal moments that are too large, or that the real one lacks, and can choose the wrong order."], "structure": {"cell": {"a": 8.317, "c": 12.234}, "sites": [["Y", "6c", 0, 0, 0.353], ["Co", "9d", 0.5, 0, 0.5], ["Co", "18f", 0.2843, 0, 0], ["Co", "18h", 0.1679, 0.8321, 0.1842], ["Al", "6c", 0, 0, 0.1052]], "relaxed_in": "r²SCAN", "starting_structure": "a calculated one from the Alexandria database"}, "values": {"filled_shells": {"Y 4d": {"electrons_per_atom": 2.3, "centre_eV": -2.64, "lower_mark_eV": -5.2, "upper_mark_eV": -0.6}, "Co 3d": {"electrons_per_atom": 7.8, "centre_eV": -2.68, "lower_mark_eV": -4.6, "upper_mark_eV": -0.9}, "Al 3p": {"electrons_per_atom": 2.6, "centre_eV": -4.37, "lower_mark_eV": -7.2, "upper_mark_eV": -1.2}}, "states_at_the_fermi_level_per_eV_per_atom": 0.67, "mean_states_per_eV_per_atom_in_ranges_from_the_fermi_level": {"−1.5 to 0 eV": 0.91, "−0.3 to 0 eV": 0.7, "0 to 0.3 eV": 0.63, "0 to 1.5 eV": 1.0}, "shares_at_the_fermi_level_percent": {"Co 3d": 78, "Y 4d": 6, "Al 3p": 4, "the rest": 12}, "states_at_the_fermi_level_per_eV_per_atom_of_its_element": {"Y 4d": 0.37, "Co 3d": 0.66, "Al 3p": 0.27}}, "ground_state": {"method": "r²SCAN", "program": "our DFT code", "energy_above_hull_meV_per_atom": 44, "magnetic_order": "ferromagnetic"}, "notes_on_the_results": {"notes": ["Within 1.5 eV of the Fermi level the density of states, per eV and atom and averaged over about 0.1 eV, is highest (1.46) at +0.80 eV. It stays above half of that from +0.28 to +1.48 eV. Within 1.5 eV of the Fermi level it is lowest (0.60) at +0.10 eV."]}, "run_times": {"this_property": ["Our DFT code, r²SCAN single point with density of states (19 atoms, 6×6×6 k-mesh, 11×11×11 k-mesh for the density of states, spin-polarised): 2.6 min on 16 vCPUs (Intel Xeon)."]}}